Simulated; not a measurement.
{"material": "amorphous In₄₈Ga₂₈Zn₂₄ oxide", "nominal_atomic_percent": {"Ga": 11.76, "In": 20.17, "O": 57.98, "Zn": 10.08}, "how_its_cells_were_made": "The learned potential PET-MAD-S 1.6 cooled 6 melts of about 100 atoms (starting temperature 3100 to 3500 K) at 69 to 230 K/ps, with its pressure corrected to DFT's, to 45% of their starting temperature, and then to 300 K in a few ps. VASP, in r²SCAN+rVV10 without spin, then relaxed each glass's atoms and volume at 0 K. Springs kept the hot anions from pairing. So fast a quench leaves more disorder than a real glass has, and the composition may really crystallise or unmix.", "cell": "Number 3 of 6. One cell's values scatter about the glass's.", "atoms_in_the_cell": {"Ga": 12, "In": 20, "O": 58, "Zn": 10}, "structure": {"method": "A learned potential's quench, last relaxed in r²SCAN+rVV10 by our DFT code.", "cubic_cell_side_angstrom": 10.813, "positions_angstrom": {"Ga": [[2.88, 0.64, 0.39], [7.98, 8.17, 3.34], [2.29, 9.2, 3.45], [4.84, 7.57, 3.09], [6.66, 7.85, 6.04], [8.3, 0.28, 2.36], [0.7, 10.74, 5.42], [7.01, 6.2, 8.99], [8.44, 9.49, 8.78], [1.9, 8.19, 6.7], [5.97, 4.97, 4.23], [2.41, 6.19, 8.7]], "In": [[7.98, 3.51, 10.35], [2.92, 0.88, 7.97], [6.05, 0.68, 0.11], [7.97, 0.07, 5.42], [8.01, 3.26, 2.79], [5.41, 0.14, 3.18], [7.26, 8.33, 0.47], [4.48, 3.45, 9.14], [1.09, 9.49, 9.31], [4.15, 3.3, 1.95], [10.1, 1.76, 7.9], [4.8, 9.06, 8.94], [1.93, 6.61, 1.2], [10.17, 6.37, 9.04], [1.27, 3.37, 10.55], [10.68, 9.01, 1.24], [8.4, 4.9, 6.56], [4.45, 9.97, 5.92], [4.67, 5.99, 0.1], [2.98, 2.78, 5.32]], "O": [[8.97, 7.83, 1.77], [8.54, 0.63, 8.67], [5.09, 8.14, 7.02], [1.67, 9.95, 0.44], [7.26, 1.77, 6.42], [8.35, 7.54, 9.4], [6.77, 6.15, 7.12], [8.1, 9.14, 6.95], [4.26, 10.44, 10.41], [2.94, 1.99, 9.75], [6.51, 7.56, 2.33], [3.51, 4.2, 0.2], [3.88, 6.36, 2.06], [5.02, 0.07, 7.72], [1.07, 4.88, 8.96], [4.82, 4.19, 5.44], [9.88, 9.64, 10.02], [5.37, 6.71, 4.67], [2.81, 9.42, 7.94], [9.9, 3.49, 6.82], [4.53, 1.28, 1.56], [2.76, 3.18, 3.35], [1.69, 1.88, 1.16], [1.14, 3.91, 5.18], [0.82, 4.83, 1.48], [7.71, 4.41, 4.64], [4.56, 1.07, 4.84], [4.11, 5.39, 8.47], [9.96, 0.87, 5.81], [9.92, 0.16, 1.54], [3.95, 2.61, 7.24], [2.96, 7.09, 10.25], [7.35, 1.33, 3.57], [8.76, 9.81, 3.74], [2.04, 1.0, 6.04], [4.06, 9.26, 2.87], [6.26, 9.55, 4.87], [2.85, 8.83, 5.19], [8.54, 4.93, 8.84], [7.84, 1.78, 0.88], [6.25, 4.86, 10.11], [6.21, 2.28, 9.52], [8.14, 7.32, 4.94], [6.86, 9.82, 9.76], [2.41, 6.37, 6.72], [1.21, 7.99, 2.6], [0.96, 7.63, 8.4], [5.94, 4.07, 2.62], [6.81, 10.17, 1.67], [5.8, 7.45, 9.99], [0.36, 9.06, 6.1], [0.86, 0.59, 8.5], [10.09, 2.63, 9.96], [0.08, 7.05, 0.15], [10.13, 2.71, 3.22], [8.53, 4.58, 1.27], [1.17, 10.66, 3.62], [10.01, 6.26, 6.83]], "Zn": [[10.28, 2.73, 5.11], [0.48, 1.26, 2.47], [9.53, 0.83, 10.54], [9.8, 5.91, 1.26], [9.59, 8.01, 6.07], [4.47, 5.94, 6.58], [6.69, 1.03, 8.08], [5.59, 2.45, 5.95], [1.02, 3.96, 3.16], [0.76, 5.07, 6.63]]}}, "density": {"method": "The volume that VASP's r²SCAN+rVV10 gave after the learned potential's quench.", "known_error": "It was 4% from the measured density (root mean square) in 45 oxide glasses and dense films.", "g_per_cm3": 6.19}, "thermal_conductivity": {"method": "Calculated by the harmonic theory of Allen and Feldman, in r²SCAN+rVV10 without spin, by our plane-wave PAW DFT code. That relaxed the cell's atoms again at its volume, to 0.003 eV/Å, and found its force constants by perturbation theory, at 500 eV and Γ. They were interpolated to 4×4×4 wavevectors, with the long-ranged forces of the Born charges. A mode's diffusivity sums its couplings to the others by the heat flux, and we gave that sum's delta function a Gaussian's standard deviation of 1 meV, which is four spacings of the lower half of the modes. The modes have Bose–Einstein statistics, and the structure is frozen at every temperature. Anharmonicity, the long free paths of sound waves, any electrons' heat and a film's interfaces are left out.", "known_error": "It usually reads low, and it failed its check on films. For about 55 bulk oxide glasses at room temperature, it gave a median 0.8 of the measured value, and 0.65 to 1.1 for eight in ten. About a quarter of those were measured as diffusivities, which we multiplied by our own heat capacities. For 19 oxide and nitride films the median was 0.8 too, but that range was 0.5 to 1.6, and it predicted the changes between one laboratory's films no better than assuming none. In–Zn and In–Ga–Zn oxides read 0.45 to 0.75, and no oxide of Hf or Zr could be checked. Other temperatures are nearly unchecked, and the cold values can be much lower still, as Si₃N₄'s was at 100 K.", "cautions": ["Some of these results are doubtful; see the notes after them."], "at_300_k_w_per_m_k": 0.791, "along_x_y_and_z_at_300_k_w_per_m_k": [0.812, 0.753, 0.807], "by_temperature_w_per_m_k": {"100 K": 0.434, "150 K": 0.577, "200 K": 0.676, "250 K": 0.744, "300 K": 0.791, "400 K": 0.847, "500 K": 0.877, "600 K": 0.895}, "notes_on_the_results": {"cautions": ["In this cell, the Bragg reflections are near or over our limit for a glass, so there may be some crystalline order."]}}, "dielectric_response": {"method": "Perturbation theory in r²SCAN+rVV10 by our DFT code, on a shifted 2×2×2 mesh, with the ions' part from the harmonic modes at Γ. One soft mode can dominate that part in a cell.", "known_error": "These weren't themselves checked against measurements. In 356 oxide cells both constants were a median 2% above those of a method in VASP, whose static constant erred by about 25% against measured oxides. That one was 1.6 to 1.8 times too high for five of nine films with much La or Zr, and only 0.4 to 0.6 of the four highest measured constants, those of Nb₂O₅, SrTa₂O₆, LaLuO₃ and a bismuth borate.", "electronic_dielectric_constant": 4.19, "static_dielectric_constant": 14.2, "mean_born_charges_e": {"Ga": 2.94, "In": 3.24, "O": -2.09, "Zn": 2.12}}, "notes_on_the_results": {"remarks": ["1 of the 6 melts showed Bragg peaks at first, and ended amorphous only when cooled again, faster."]}, "run_times": ["r²SCAN+rVV10 relaxation, perturbation theory with a field and Allen–Feldman sums in our DFT code (100 atoms): 744 s on 16 vCPUs (AMD EPYC)."]}